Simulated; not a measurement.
{"formula": "Na3PO4", "space_group": "P-42_1c", "property": "spin–orbit splittings at the band edges", "method": {"name": "r²SCAN with spin–orbit coupling", "program": "dft", "known_error": "In our tests on 11 semiconductors with no atom heavier than tellurium, r²SCAN's split-off energies were typically 5% under the measured ones (in Carrier and Wei, arXiv:cond-mat/0403409), while its gaps are usually too narrow, and its spin splittings have had only one test against measurement (Sakano et al., arXiv:1205.3005)."}, "notes": ["The bands, and so the gap, were made self-consistent with spin–orbit coupling, with no atom moved.", "Coordinates of k are in the reciprocal axes of the conventional cell.", "The remaining notes are on the crystal's structure and ground state.", "The gap in r²SCAN is typically 20 to 30% too narrow, by our tests."], "structure": {"cell": {"a": 10.798, "c": 6.703}, "sites": [["Na", "2a", 0, 0, 0], ["Na", "2b", 0, 0, 0.5], ["Na", "4d", 0, 0.5, 0.0525], ["Na", "8e", 0.0352, 0.2569, 0.311], ["Na", "8e", 0.2159, 0.7601, 0.042], ["P", "8e", 0.0148, 0.7358, 0.7714], ["O", "8e", 0.0141, 0.2086, 0.9774], ["O", "8e", 0.0812, 0.8331, 0.6391], ["O", "8e", 0.1038, 0.6241, 0.7981], ["O", "8e", 0.1059, 0.3088, 0.6692]], "relaxed_in": "r²SCAN", "starting_structure": "a calculated one from the Materials Project"}, "values": {"r²SCAN_gap_without_the_coupling_eV": 5.08, "r²SCAN_gap_with_the_coupling_eV": 5.08, "valence_top_at": "near k = (0, 0, 0.42)", "conduction_bottom_at": "Γ", "valence_spin_splitting_meV": 0, "conduction_spin_splitting_meV": 0, "conduction_spin_splitting_coefficient_α_eV_Å": "under 0.05"}, "ground_state": {"method": "r²SCAN", "program": "dft", "energy_above_hull_meV_per_atom": 0, "magnetic_order": "none"}, "notes_on_the_results": {"notes": ["Without the coupling, neither edge is a threefold level that lies clear of the other bands, so no split-off energy is given.", "Spins at the valence edge: the band's two branches lie within 1 meV of each other. The edge lies 0.078 Å⁻¹ from Z, where time reversal makes them meet, and 5.6 meV higher than the band there. That is more than the splitting, so the edge has been moved by something else, and no linear coefficient describes it.", "Spins at the conduction edge: the band's two branches lie within 1 meV of each other. Near Γ they have no splitting that is linear in k, or one with a coefficient under 0.05 eV Å."]}, "run_times": {"this_property": ["r²SCAN+SOC single point with band energies (64 atoms, 16 k-points, with a search for the band edges over many further k-points): 6.1 min on 16 vCPUs (AMD EPYC)."]}}